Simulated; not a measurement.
{"formula": "TaNi3", "space_group": "P2_1/m", "property": "relaxed structure and ground state", "method": {"name": "PBE", "program": "VASP 6.6.1", "in_general": "The crystal is relaxed with density functional theory in VASP, a plane-wave PAW code, using PBE, a GGA functional, with spin. DFT starts from a learned potential's guess (PET-MAD or PET-OMat) where that lies near the starting structure, and from the starting structure too where the guess goes far. A few collinear magnetic orders are tried wherever a moment survives, and the relaxation keeps the starting symmetry unless such an order lowers it. All this is at 0 K, for perfectly ordered crystals, without zero-point energy, spin–orbit coupling, a Hubbard U or long-range dispersion forces. VASP gives the energies, forces and stresses, and our own optimiser moves the atoms and the cell, with the stress corrected for the finite cutoff."}, "structure": {"cell": {"a": 4.547, "b": 5.129, "c": 8.653, "beta": 100.84}, "sites": [["Ta", "2e", 0.1122, 0.25, 0.378], ["Ta", "2e", 0.2898, 0.25, 0.8726], ["Ni", "2e", 0.7011, 0.25, 0.1266], ["Ni", "2e", 0.868, 0.25, 0.6241], ["Ni", "4f", 0.2052, 0.0013, 0.1233], ["Ni", "4f", 0.3857, 0.5023, 0.6266]], "relaxed_in": "PBE", "starting_structure": "a calculated one from the Materials Project", "before_relaxation": {"space_group": "P2_1/m", "cell": {"a": 4.5, "b": 5.078, "c": 8.564, "beta": 100.88}, "sites": [["Ta", "2e", 0.1125, 0.25, 0.3782], ["Ta", "2e", 0.2895, 0.25, 0.8725], ["Ni", "2e", 0.7021, 0.25, 0.1266], ["Ni", "2e", 0.8658, 0.25, 0.6238], ["Ni", "4f", 0.2058, 0.0013, 0.1232], ["Ni", "4f", 0.3859, 0.5026, 0.6267]]}}, "values": {"volume_Å3_per_atom": 12.39, "density_g_per_cm3": 11.97, "formation_energy_eV_per_atom": -0.367, "band_gap_eV": 0.0, "magnetic_order": "none"}, "notes_on_the_results": {"notes": ["Relaxed TaNi₃: space group P2_1/m, 16 atoms in the primitive cell, 12.39 Å³ per atom, 11.97 g/cm³", "Neighbours: Ta1 has 12 Ni at 2.57 to 2.65 Å [anticuboctahedron]. Ta2 has 12 Ni at 2.56 to 2.63 Å [cuboctahedron]. Ni1 has 4 Ta (2 at 2.56, 1 at 2.59 and 1 at 2.60 Å) and 8 Ni at 2.58 to 2.63 Å [cuboctahedron]. Ni2 has 8 Ni at 2.55 to 2.68 Å and 4 Ta (2 at 2.57, 1 at 2.58 and 1 at 2.60 Å) [anticuboctahedron]. Ni3 has 8 Ni at 2.55 to 2.63 Å and 4 Ta at 2.60 to 2.65 Å [cuboctahedron]. Ni4 has 8 Ni at 2.54 to 2.68 Å and 4 Ta (1 at 2.59, 1 at 2.60 and 2 at 2.62 Å) [anticuboctahedron]. The shortest Ta–Ta distance is 3.59 Å.", "Formation energy: −0.367 eV per atom, from bcc Ta (space group Im-3m) and ferromagnetic fcc Ni (space group Fm-3m).", "Magnetism: no moments. No lower state came from starting with parallel spins.", "Band gap (PBE): none, so it is a metal. The density of states at the Fermi level, averaged over about 0.1 eV, is 0.49 per eV per atom."]}, "run_times": {"this_calculation": ["VASP, PBE single point, 4 runs (16 atoms): from 1.7 min (24 k-points, spin-polarised, light settings) to 9.3 min (270 k-points) on 32 vCPUs, summing to 19 min.", "The learned potential PET-OMat, finite-difference Hessian to precondition DFT's relaxation (16 atoms): 11 s on 4 vCPUs (AMD EPYC).", "VASP, PBE relaxation (16 atoms, 108 k-points, 2 steps): 7.5 min on 32 vCPUs (AMD EPYC).", "VASP, PBE single point with band energies (16 atoms, 240 k-points, bands at 189 k-points): 24 min on 32 vCPUs (AMD EPYC).", "Together these used 27 vCPU-hours."]}}